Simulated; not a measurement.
{"formula": "V2O2(OH)3", "space_group": "Cm", "property": "altermagnetism and spin splitting", "method": {"name": "r²SCAN+U+rVV10 (U = 1 eV on V)", "program": "dft", "known_error": "Its classing of a given order agreed with a second analysis for all 137 antiferromagnets in our tests, so it is as sure as the calculated order and structure."}, "notes": ["In the calculated order, spins are opposed in all of the V1–V1 pairs at 3.00 Å and in all of the V2–V2 pairs at 3.00 Å. An element's sites are numbered as they come in the structure. The real crystal's pattern can be another.", "The remaining notes are on the crystal's structure and ground state.", "In our tests on oxides, the gap in r²SCAN with a U missed measured ones by 0.5 eV on average, and was about as often too wide as too narrow.", "r²SCAN+U+rVV10 can choose the wrong magnetic order, or give one to a crystal that really has none."], "values": {"is_altermagnet": false, "largest_spin_moment_within_a_sphere_μB": 1.34}, "structure": {"cell": {"a": 12.123, "b": 2.996, "c": 4.757, "beta": 99.38}, "sites": [["V", "2a", 0, 0, 0], ["V", "2a", 0.2746, 0, 0.8092], ["O", "2a", 0.1286, 0, 0.9129], ["O", "2a", 0.437, 0, 0.7314], ["O", "2a", 0.5245, 0, 0.2831], ["O", "2a", 0.7321, 0, 0.5197], ["O", "2a", 0.8333, 0, 0.051], ["H", "2a", 0.4635, 0, 0.5402], ["H", "2a", 0.6049, 0, 0.3817], ["H", "2a", 0.7744, 0, 0.3575]], "relaxed_in": "r²SCAN+U+rVV10 (U = 1 eV on V)", "starting_structure": "a calculated one from the Materials Project"}, "ground_state": {"method": "r²SCAN+U+rVV10", "program": "dft", "energy_above_hull_meV_per_atom": 6, "magnetic_order": "antiferromagnetic"}, "notes_on_the_results": {"notes": ["It isn't an altermagnet, since a translation takes one spin's atoms to the other's, which makes the two spins' bands the same at every k-point. None of the orders that were searched is one."]}}